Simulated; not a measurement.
{"formula": "Ba3CaF8", "space_group": "I4/mmm", "property": "spin–orbit splittings at the band edges", "method": {"name": "r²SCAN with spin–orbit coupling", "program": "dft", "known_error": "In our tests on 11 semiconductors with no atom heavier than tellurium, r²SCAN's split-off energies were typically 5% under the measured ones (in Carrier and Wei, arXiv:cond-mat/0403409), while its gaps are usually too narrow, and its spin splittings have had only one test against measurement (Sakano et al., arXiv:1205.3005)."}, "notes": ["The bands, and so the gap, were made self-consistent with spin–orbit coupling, with no atom moved.", "The crystal has an inversion, which with time reversal keeps every level twofold, so no band's spins are split.", "Coordinates of k are in the reciprocal axes of the conventional cell.", "The remaining notes are on the crystal's structure and ground state.", "The gap of a halide in r²SCAN is typically 25 to 35% too narrow, by our tests."], "structure": {"cell": {"a": 6.019, "c": 11.979}, "sites": [["Ba", "2a", 0, 0, 0], ["Ba", "4d", 0, 0.5, 0.25], ["Ca", "2b", 0, 0, 0.5], ["F", "16m", 0.2343, 0.2343, 0.382]], "relaxed_in": "r²SCAN", "starting_structure": "a calculated one from the Alexandria database"}, "values": {"r²SCAN_gap_without_the_coupling_eV": 7.11, "r²SCAN_gap_with_the_coupling_eV": 7.1, "valence_top_at": "near k = (0.46, 0.01, 0.03)", "conduction_bottom_at": "Γ", "valence_spin_splitting_meV": 0, "valence_spin_splitting_coefficient_α_eV_Å": 0, "conduction_spin_splitting_meV": 0, "conduction_spin_splitting_coefficient_α_eV_Å": 0}, "ground_state": {"method": "r²SCAN", "program": "dft", "energy_above_hull_meV_per_atom": 38, "magnetic_order": "none"}, "notes_on_the_results": {"notes": ["Without the coupling, neither edge is a threefold level that lies clear of the other bands, so no split-off energy is given."]}, "run_times": {"this_property": ["r²SCAN+SOC single point with band energies (12 atoms, 75 k-points, with a search for the band edges over many further k-points): 18 s on 16 vCPUs (AMD EPYC)."]}}